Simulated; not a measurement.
{"formula": "Na2Cd(PO4)F", "space_group": "Pnma", "property": "relaxed structure and formation energy", "method": {"name": "r²SCAN", "program": "dft", "known_error": "On oxides and halides in our tests, it missed measured formation enthalpies by 0.07 eV per atom and volumes by 1% on average. Its competing phases and elements may have used any of our builds. Put on one zero, their energies agreed within 0.13 meV per atom in nine of ten, but about one magnetic run in fifty ended in another state."}, "notes": ["A learned potential took the relaxation's first steps, and DFT finished it. No distortion of lower symmetry was looked for, except any that an order of spins or orbitals brings, so the crystal may be unstable against one.", "The hull is built from a list of measured and predicted phases of these elements, in the same method. Most of those were relaxed by a learned potential and then loosely by DFT, which in a few left the potential's cell as it was.", "A label such as O1 counts that element's sites, in the structure's order.", "Our list of phases has no other structure of this formula, so none was compared.", "The gap in r²SCAN is typically 20 to 30% too narrow, by our tests."], "values": {"formation_energy_eV_per_atom": -2.386, "energy_above_hull_meV_per_atom": 0, "cohesive_energy_eV_per_atom": 4.48, "band_gap_eV": 3.81, "gap_is_direct": false, "least_direct_gap_eV": 4.09, "density_g_per_cm3": 4.02, "volume_Å3_per_atom": 12.51, "magnetic_order": "none", "dimensions_of_bonding": 3, "is_polar": false, "nearest_neighbours_Å": {"P–O": 1.54, "Cd–O": 2.24, "Cd–F": 2.27, "Na–F": 2.3}, "neighbours": {"Na": "2 F at 2.30 and 2.36 Å and 4 O at 2.35 to 2.44 Å [1 more O at 3.08 Å]", "Cd": "4 O (1 at 2.24, 2 at 2.27 and 1 at 2.28 Å) and 2 F at 2.27 and 2.47 Å [CdO₄F₂ octahedron, angles 70 to 113°]", "P": "4 O (3 at 1.54 and 1 at 1.56 Å)", "O1, O2 and O3": "1 P at 1.54 to 1.56 Å, 1 Cd at 2.24 to 2.28 Å and 2 Na at 2.35 to 2.44 Å", "F": "2 Cd at 2.27 and 2.47 Å and 4 Na (2 at 2.30 and 2 at 2.36 Å)"}, "shortest_distances_of_other_pairs_Å": {"Na–Cd": 3.17, "Na–Na": 3.26}, "lowest_mixture_of_other_formulas": [{"formula": "NaCdPO4", "space_group": "Pnma", "share_of_atoms": 0.778, "formation_energy_eV_per_atom": -2.213, "structure_is_from": "the Materials Project"}, {"formula": "NaF", "space_group": "Fm-3m", "share_of_atoms": 0.222, "formation_energy_eV_per_atom": -2.951, "structure_is_from": "the Materials Project"}], "energy_above_that_mixture_meV_per_atom": -9}, "structure": {"cell": {"a": 5.359, "b": 6.852, "c": 12.262}, "sites": [["Na", "8d", 0.2398, 0.009, 0.1744], ["Cd", "4c", 0.2716, 0.25, 0.4085], ["P", "4c", 0.2862, 0.25, 0.9228], ["O", "4c", 0.0769, 0.25, 0.5702], ["O", "4c", 0.1795, 0.25, 0.0394], ["O", "8d", 0.1986, 0.0682, 0.8593], ["F", "4c", 0.0042, 0.25, 0.265]], "relaxed_in": "r²SCAN", "before_relaxation": {"source": "a calculated one from the Materials Cloud three-dimensional crystals database, as copied in the data set Massive Atomic Diversity", "space_group": "Pnma", "cell": {"a": 5.399, "b": 6.849, "c": 12.312}, "sites": [["Na", "8d", 0.2399, 0.0081, 0.1738], ["Cd", "4c", 0.2708, 0.25, 0.4089], ["P", "4c", 0.2835, 0.25, 0.9237], ["O", "4c", 0.0741, 0.25, 0.5683], ["O", "4c", 0.174, 0.25, 0.0401], ["O", "8d", 0.1972, 0.0672, 0.859], ["F", "4c", 0.0052, 0.25, 0.2666]]}}, "notes_on_the_results": {"notes": ["Through its 4 O and 2 F, Na shares faces with 1 Na and 2 Cd, edges with 2 Na, and corners with 3 Na (Na–O/F–Na 96 to 170°), 2 Cd and 4 P. Through its 4 O and 2 F, Cd shares faces with 4 Na, and corners with 4 Na, 2 Cd (Cd–F–Cd 171°) and 4 P. Through its 4 O, P shares corners with 8 Na and 4 Cd.", "The formation energy is relative to bcc Na, hcp Cd, black P (measured enthalpies usually start from red P or else from white P, which lies higher), O₂ molecules and F₂ molecules.", "No moments survive from a start with parallel spins.", "The band gap is indirect, from the zone-boundary point k = (0, 0.5, 0.5) to Γ. The least direct gap lies at Γ. Here k is in the reciprocal axes of the conventional cell."]}, "run_times": {"relaxation_and_ground_state": ["The learned potential PET-MAD, first guess at the structure, which DFT may not use (36 atoms): 15 s on 4 vCPUs (Intel Xeon).", "r²SCAN single point, 2 runs (36 atoms): 11 s (24 k-points, spin-polarised) and 14 s (80 k-points) on 16 vCPUs (AMD EPYC).", "r²SCAN relaxation (36 atoms, 24 k-points, 6 steps): 8 s on 16 vCPUs (AMD EPYC).", "r²SCAN single point with band energies, 3 runs (36 atoms, 24 k-points): from 10 s (bands at 10 k-points) to 18 s (bands at 60 k-points) on 16 vCPUs (AMD EPYC), summing to 39 s.", "Together these used 20 vCPU-minutes."]}}